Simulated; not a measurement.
{"material": "amorphous SiO₂/largely crystalline HfO₂ with an oxide layer of 50% Gd and 50% P", "family": "dipole layers between amorphous silica and largely crystalline hafnia", "design": {"dopant": "P", "codopant": "Gd", "share": 50}, "added_cations_1e14_per_cm2": {"Gd": 3.63, "P": 3.63}, "method": "Learned potentials made this structure. NEP89 quenched the two films, and PET-MAD relaxed them, and then, with every mass set to 25 u, melted the middle of the stack at 5000 K, held it at 3200 K for 4.5 ps, cooled it to 1400 K in 9 ps and then to 100 K, and relaxed it. r²SCAN in VASP at 420 eV (PAW, Γ point, dipole correction) then relaxed it for up to 12 steps, towards 0.12 eV/Å. Atoms tagged 0 stayed where the potentials put them, and those tagged 2 moved as one body. A threshold shift is the vacuum step of a blank, which is the same stack with a layer of HfO₂, less this stack's. The learned potential is poor for open 4f shells, so it melted Y in place of Gd, and only the DFT relaxation tells the two apart. There Gd is trivalent, with its 4f electrons held in the core, so their levels are left out of the gap. In trials with P alone, no chain of bonds joined the silica to the hafnia in 3 of 16 cells. The shift of such a cell is that of two separate faces with the oxide between them, and not of a bonded gate stack. Our DFT code has no PAW file of Eu, Gd or Yb with 4f in the core, so VASP calculated these cells. The undoped ones are our DFT code's.", "check_against_measurements": "This method missed its check: for six elements, differences between mean shifts were 0.32 V off, where 0.25 was allowed and predicting no change gives 0.44. That supports a large change's direction, and not its size. The other quantities are unchecked. Measured with Gd alone, in other stacks: about −0.35 V from a cap of unknown dose, though +0.11 V without the gate's silicon overlayer (Caraveo-Frescas et al., Applied Physics Letters, 2012). No measured shift was compared for P.", "limits": "There is no silicon channel, gate metal or fixed charge, and the layer was put at the interface by hand. The potentials have no explicit long-range electrostatics. PET-MAD's energies favour large dipoles more than r²SCAN's do, so it probably exaggerates differences between layers. The slab's free faces can set its gap. The melt's height is fixed by an assumed volume for each oxide, which the added thickness mostly repeats.", "note": "This is one small glass. Its step scatters from glass to glass by 0.6 to 1.2 V, depending on the layer, so only the mean of many is a prediction. A state's shares are of its weight inside VASP's PAW spheres, and another division would give other shares.", "zero_of_the_shifts": "The blank only adds HfO₂ to HfO₂, which should shift nothing, yet its vacuum step lies 0.26 ± 0.05 V from that of the stack with no layer, for an unknown cause. So the zero of these shifts is unsure by about that much, and those from the blank were mostly more negative than the measured ones.", "threshold_shift_of_all_cells_V": {"mean": -0.364, "standard_error": 0.089, "cells": 127, "mean_from_the_stack_with_no_layer": -0.092}, "r2SCAN": {"vacuum_step_hafnia_less_silica_eV": -1.573, "slab_gap_eV": 4.058, "highest_filled_state_shares": {"O": 0.98, "Si": 0.02, "Hf": 0.0, "P": 0.0, "Gd": 0.0}, "lowest_empty_state_shares": {"O": 0.14, "Si": 0.0, "Hf": 0.86, "P": 0.0, "Gd": 0.0}, "threshold_shift_V": -0.052, "largest_force_left_eV_per_angstrom": 0.093, "dopants": {"Gd": {"effective_coordination_number": 5.36, "oxygen_bond_angstrom": 2.275, "share_of_its_oxygens_on_Si": 0.26, "share_of_its_oxygens_on_Hf": 0.37}, "P": {"effective_coordination_number": 3.97, "oxygen_bond_angstrom": 1.537, "share_of_its_oxygens_on_Si": 0.06, "share_of_its_oxygens_on_Hf": 0.5}}, "Si_O_Si_bridges": 47, "oxygens_on_one_Si": 3, "O_O_bonds": 0}, "structure_from_the_learned_potentials": {"cell_angstrom": [10.5, 10.5, 30.0], "elements": "O Si O O O O O O O O O O O Si Si Si O O Si Si O O O O Si Si O Si Si O Si O Si O O O O Si O Si Si O O O Si O O O O O Si O O O O O O O Si O Si O Si O O Si Si Si Si O O O O Hf O O O Hf O O O Hf O O Hf O O Hf Hf O O Hf O O O O Hf O O O O Hf Hf O Hf O Hf Hf O Hf O O O Hf O O Hf O O Hf O O O Hf Hf O Hf O O O O Hf Hf O O Hf O O O O O Hf O O O O P O O O P P O Gd O O O P Gd O O O O Gd O O O Gd", "tags": "100110001110111100110010000011100110110001111101011010011110000111001100121121222111221122211111122121222221211212221121221121112212211221112221111111111111111111111111", "positions_angstrom": [[7.858, 8.814, 11.804], [8.002, 7.991, 6.13], [7.133, 3.147, 7.501], [7.795, 6.714, 9.641], [1.68, 6.29, 10.959], [8.863, 3.274, 5.593], [6.727, 7.056, 5.743], [1.797, 2.548, 8.58], [10.192, 7.645, 12.065], [4.292, 5.227, 12.798], [3.374, 4.302, 10.507], [3.029, 1.208, 6.666], [9.838, 10.336, 12.056], [6.659, 9.861, 11.827], [9.444, 3.51, 11.822], [3.076, 10.09, 12.252], [7.755, 9.486, 5.468], [6.931, 1.698, 5.244], [4.687, 4.572, 11.385], [4.732, 9.845, 13.905], [6.109, 5.636, 7.876], [7.339, 0.576, 7.604], [9.418, 3.108, 10.304], [2.779, 5.827, 8.482], [5.842, 5.8, 6.289], [6.678, 1.872, 8.371], [9.803, 2.257, 8.049], [6.895, 0.259, 6.046], [4.633, 9.154, 9.672], [1.262, 6.275, 13.598], [0.576, 6.296, 12.146], [10.271, 7.116, 8.261], [10.006, 3.238, 6.73], [3.425, 9.417, 10.821], [5.361, 3.106, 11.89], [5.298, 10.439, 6.048], [5.816, 5.314, 10.505], [6.808, 2.378, 11.517], [10.113, 4.796, 7.176], [2.876, 5.554, 6.882], [8.895, 7.682, 8.92], [6.918, 2.142, 9.936], [7.879, 3.357, 12.253], [5.876, 9.916, 10.407], [9.413, 8.91, 11.458], [10.386, 2.4, 12.659], [8.03, 8.326, 7.715], [0.804, 4.314, 9.732], [1.516, 6.285, 6.297], [3.24, 4.041, 17.423], [0.382, 1.045, 11.843], [4.183, 9.732, 8.214], [6.954, 0.911, 12.217], [0.881, 2.665, 6.081], [4.234, 6.1, 6.158], [9.485, 8.849, 9.86], [3.358, 8.952, 13.517], [5.887, 9.141, 13.071], [2.15, 5.154, 9.839], [3.01, 3.944, 6.688], [10.464, 6.344, 6.837], [6.355, 4.455, 5.474], [4.367, 0.51, 7.251], [10.056, 4.962, 12.324], [0.669, 1.391, 10.331], [6.216, 6.356, 9.332], [2.219, 2.569, 7.0], [7.271, 3.165, 5.888], [0.306, 2.708, 9.347], [5.164, 7.624, 9.482], [9.401, 7.14, 5.831], [5.075, 1.674, 8.154], [5.842, 7.16, 18.794], [9.142, 10.069, 24.328], [3.914, 10.049, 20.867], [0.38, 9.906, 20.872], [5.642, 8.605, 22.935], [8.944, 5.922, 20.633], [2.142, 0.828, 22.748], [2.143, 3.354, 22.936], [7.392, 0.862, 24.704], [7.452, 8.401, 18.935], [2.379, 7.018, 16.398], [9.337, 4.339, 19.558], [7.391, 7.487, 23.224], [3.89, 6.113, 24.696], [4.55, 5.236, 15.443], [3.755, 3.273, 19.47], [2.142, 10.07, 24.329], [3.893, 8.921, 24.756], [9.14, 0.823, 22.745], [5.537, 0.801, 20.683], [6.124, 9.588, 19.854], [6.4, 3.265, 15.332], [2.173, 9.106, 19.385], [7.338, 7.271, 21.012], [4.854, 5.803, 17.313], [3.892, 0.863, 24.699], [2.142, 8.604, 22.937], [6.825, 9.091, 17.052], [5.643, 6.08, 22.743], [2.309, 6.017, 20.42], [3.892, 2.238, 23.229], [9.142, 3.348, 22.94], [5.642, 4.822, 24.325], [7.389, 3.673, 24.754], [3.89, 7.489, 23.226], [7.468, 3.19, 19.315], [7.391, 8.921, 24.751], [4.118, 8.567, 19.468], [2.322, 1.723, 19.052], [0.393, 3.67, 24.754], [5.459, 4.544, 18.827], [5.643, 10.072, 24.328], [9.144, 8.6, 22.936], [0.389, 6.111, 24.704], [9.292, 0.71, 20.658], [3.994, 7.324, 21.141], [9.145, 6.072, 22.744], [2.126, 0.472, 20.612], [2.136, 6.077, 22.746], [3.892, 3.672, 24.754], [7.205, 4.68, 20.75], [0.201, 8.443, 19.38], [0.391, 7.483, 23.23], [5.597, 2.103, 19.184], [5.581, 5.888, 20.528], [3.567, 6.55, 18.874], [0.392, 8.92, 24.756], [7.391, 6.114, 24.696], [7.846, 3.345, 17.343], [2.142, 4.821, 24.328], [7.391, 2.236, 23.23], [0.383, 7.012, 20.997], [3.847, 2.026, 21.126], [0.392, 2.235, 23.228], [5.642, 3.355, 22.934], [8.971, 9.667, 19.338], [7.418, 1.759, 21.066], [0.398, 1.937, 21.022], [5.644, 0.829, 22.747], [9.142, 4.82, 24.328], [0.39, 0.86, 24.7], [9.016, 1.831, 19.055], [1.733, 0.388, 12.464], [0.401, 8.414, 17.277], [2.502, 3.335, 16.229], [8.58, 4.391, 15.182], [9.013, 7.128, 19.033], [1.024, 3.082, 16.608], [5.372, 9.066, 16.584], [1.024, 7.013, 17.115], [6.807, 5.464, 16.645], [0.393, 2.989, 18.827], [5.164, 10.133, 15.415], [4.978, 7.709, 15.99], [4.217, 0.599, 12.975], [7.395, 4.147, 16.108], [0.135, 4.662, 14.816], [1.113, 6.589, 18.63], [0.093, 6.032, 16.417], [4.401, 9.505, 17.655], [2.342, 4.266, 14.963], [3.304, 6.605, 14.406], [3.362, 2.196, 15.719], [3.973, 4.731, 20.916], [1.857, 4.23, 19.815], [4.617, 3.43, 14.257]]}, "structure_after_r2SCAN": {"cell_angstrom": [10.5, 10.5, 30.0], "elements": "O Si O O O O O O O O O O O Si Si Si O O Si Si O O O O Si Si O Si Si O Si O Si O O O O Si O Si Si O O O Si O O O O O Si O O O O O O O Si O Si O Si O O Si Si Si Si O O O O Hf O O O Hf O O O Hf O O Hf O O Hf Hf O O Hf O O O O Hf O O O O Hf Hf O Hf O Hf Hf O Hf O O O Hf O O Hf O O Hf O O O Hf Hf O Hf O O O O Hf Hf O O Hf O O O O O Hf O O O O P O O O P P O Gd O O O P Gd O O O O Gd O O O Gd", "tags": "100110001110111100110010000011100110110001111101011010011110000111001100121121222111221122211111122121222221211212221121221121112212211221112221111111111111111111111111", "positions_angstrom": [[7.935, 8.793, 11.901], [8.002, 7.991, 6.13], [7.133, 3.147, 7.501], [7.781, 6.722, 9.636], [1.702, 6.236, 10.985], [8.863, 3.274, 5.593], [6.727, 7.056, 5.743], [1.797, 2.548, 8.58], [10.285, 7.634, 12.118], [4.291, 5.072, 12.803], [3.383, 4.255, 10.469], [3.029, 1.208, 6.666], [9.944, 10.304, 12.077], [6.693, 9.784, 11.836], [9.418, 3.498, 11.796], [3.122, 10.101, 12.291], [7.755, 9.486, 5.468], [6.931, 1.698, 5.244], [4.695, 4.494, 11.361], [4.753, 9.719, 13.946], [6.109, 5.636, 7.876], [7.339, 0.576, 7.604], [9.406, 3.096, 10.284], [2.779, 5.827, 8.482], [5.842, 5.8, 6.289], [6.678, 1.872, 8.371], [9.803, 2.257, 8.049], [6.895, 0.259, 6.046], [4.658, 9.143, 9.668], [1.282, 6.081, 13.614], [0.591, 6.235, 12.171], [10.271, 7.116, 8.261], [10.006, 3.238, 6.73], [3.49, 9.462, 10.844], [5.349, 3.004, 11.806], [5.298, 10.439, 6.048], [5.81, 5.297, 10.515], [6.816, 2.3, 11.503], [10.113, 4.796, 7.176], [2.876, 5.554, 6.882], [8.895, 7.682, 8.92], [6.959, 2.083, 9.927], [7.865, 3.298, 12.241], [5.956, 9.836, 10.386], [9.478, 8.88, 11.504], [10.398, 2.415, 12.651], [8.03, 8.326, 7.715], [0.804, 4.3, 9.73], [1.516, 6.285, 6.297], [3.215, 3.67, 17.409], [0.428, 1.054, 11.85], [4.183, 9.732, 8.214], [6.959, 0.844, 12.219], [0.881, 2.665, 6.081], [4.234, 6.1, 6.158], [9.487, 8.815, 9.901], [3.344, 8.907, 13.518], [5.86, 9.043, 13.025], [2.159, 5.13, 9.834], [3.01, 3.944, 6.688], [10.464, 6.344, 6.837], [6.355, 4.455, 5.474], [4.367, 0.51, 7.251], [9.994, 4.96, 12.281], [0.662, 1.391, 10.327], [6.206, 6.343, 9.338], [2.219, 2.569, 7.0], [7.271, 3.165, 5.888], [0.3, 2.702, 9.345], [5.136, 7.597, 9.462], [9.401, 7.14, 5.831], [5.075, 1.674, 8.154], [5.837, 6.807, 18.813], [9.146, 9.691, 24.307], [3.918, 9.707, 20.844], [0.39, 9.568, 20.855], [5.646, 8.227, 22.914], [8.94, 5.552, 20.62], [2.146, 0.45, 22.727], [2.147, 2.976, 22.915], [7.397, 0.484, 24.683], [7.448, 8.033, 18.966], [2.361, 6.745, 16.424], [9.326, 3.97, 19.561], [7.395, 7.109, 23.203], [3.895, 5.735, 24.675], [4.535, 4.947, 15.468], [3.758, 2.916, 19.468], [2.147, 9.692, 24.308], [3.898, 8.543, 24.735], [9.144, 0.445, 22.724], [5.541, 0.439, 20.676], [6.124, 9.225, 19.87], [6.383, 2.982, 15.295], [2.175, 8.74, 19.405], [7.34, 6.901, 21.008], [4.86, 5.469, 17.332], [3.897, 0.485, 24.678], [2.147, 8.225, 22.916], [6.839, 8.749, 17.091], [5.647, 5.701, 22.722], [2.313, 5.654, 20.405], [3.896, 1.86, 23.208], [9.146, 2.97, 22.919], [5.646, 4.444, 24.304], [7.393, 3.295, 24.733], [3.895, 7.111, 23.205], [7.468, 2.817, 19.312], [7.395, 8.543, 24.73], [4.117, 8.217, 19.477], [2.343, 1.354, 19.048], [0.398, 3.292, 24.733], [5.427, 4.198, 18.825], [5.647, 9.694, 24.307], [9.148, 8.222, 22.915], [0.394, 5.733, 24.683], [9.297, 0.362, 20.654], [4.001, 6.963, 21.127], [9.15, 5.694, 22.722], [2.13, 0.118, 20.606], [2.141, 5.699, 22.725], [3.897, 3.294, 24.733], [7.201, 4.322, 20.72], [0.2, 8.092, 19.406], [0.396, 7.105, 23.209], [5.604, 1.758, 19.202], [5.579, 5.521, 20.528], [3.56, 6.201, 18.867], [0.397, 8.542, 24.735], [7.396, 5.736, 24.675], [7.778, 2.978, 17.342], [2.146, 4.443, 24.306], [7.395, 1.857, 23.209], [0.381, 6.655, 20.996], [3.855, 1.669, 21.115], [0.397, 1.857, 23.207], [5.646, 2.977, 22.913], [8.948, 9.284, 19.412], [7.422, 1.402, 21.062], [0.401, 1.576, 21.013], [5.649, 0.451, 22.726], [9.146, 4.442, 24.307], [0.394, 0.482, 24.679], [8.998, 1.457, 19.044], [1.831, 0.494, 12.453], [0.379, 8.093, 17.321], [2.494, 3.0, 16.192], [8.589, 4.052, 15.233], [9.011, 6.765, 19.045], [1.014, 2.752, 16.536], [5.399, 8.754, 16.604], [1.011, 6.699, 17.133], [6.8, 5.127, 16.66], [0.395, 2.632, 18.772], [5.232, 9.85, 15.463], [4.995, 7.414, 15.994], [4.282, 0.554, 13.094], [7.378, 3.813, 16.114], [0.139, 4.379, 14.75], [1.102, 6.245, 18.634], [0.092, 5.734, 16.404], [4.418, 9.161, 17.677], [2.363, 3.957, 14.945], [3.35, 6.414, 14.43], [3.335, 1.862, 15.666], [3.972, 4.375, 20.904], [1.874, 3.877, 19.8], [4.584, 3.15, 14.193]]}, "run_times": ["melt and quench of 2 cells with the learned potential PET-MAD, 64 runs (168 atoms): 2,026 to 5,715 s each on 4 vCPUs (AMD EPYC, Intel Xeon).", "r²SCAN relaxation in VASP, 127 runs (168 atoms): 1,042 to 12,945 s each on 16 vCPUs (AMD EPYC, Intel Xeon).", "HSE06 single point in VASP, 4 runs (168 atoms): 2,112 to 3,821 s each on 16 vCPUs (AMD EPYC)."]}